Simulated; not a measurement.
{"material": "amorphous Al₀.₇Ti₀.₃O₁.₆₅ on 4H-SiC", "family": "amorphous insulators on GaN and silicon carbide", "design": {"channel": "4H-SiC", "host": "Al", "guest": "Ti", "share": 0.3, "nitrogen": 0}, "what": "one cell of amorphous Al₀.₇Ti₀.₃O₁.₆₅", "formula": "Al30Ti13O71", "method": "Quenched from the melt with the learned potential PET-MAD, which also gave the vibrations, and relaxed with its cell in r²SCAN (our DFT code). The gap with vibrations is from one snapshot, so its difference from the gap at rest is noisy. A gap is at Γ. It passes over one filled level for every 20 anions, and up to as many empty ones that are spread over fewer than ten atoms. The optical permittivity is from r²SCAN in VASP.", "check_against_measurements": {"summary": "Barriers for holes were compared with 18 photoemission values from three groups, mostly of simple oxides on GaN. A change of insulator within one group's values was 0.63 eV off, against 1.03 eV for predicting no change, but among the metal oxides alone it was hardly better than predicting no change. Barriers for electrons failed the same check (1.6 eV off, no better than no change), and oxynitrides, the interface's own dipole and the other properties are unchecked.", "properties": {"barrier for holes": {"bar": "missed, with an error in a change of 0.63 eV, where 0.5 was allowed and predicting no change gives 1.03", "least_change_taken_as_resolved": "0.65 eV"}}, "failed": {"barrier for electrons": "an error in a change of 1.63 eV, against a bar of 0.50 and 1.60 for predicting no change"}}, "known_limit": "Against 12 measured cases on GaN and SiC, ten of this method's conduction edges were within about 0.8 eV, as often high as low. MgO's was about 3 eV too low, and that of an oxide of Al and Ti 1.5 eV too high. So a change in the barrier for electrons between insulators was no better than predicting none.", "caveats": ["By our own rule, a cell is partly crystallised if its cations' strongest Bragg peak is over half a perfect crystal's. Glassy ones have 0.15 to 0.4 of it, and some lie between.", "The hybrid's gaps of these glasses can miss those of real films by about 2 eV either way. Silica's is 9.9 eV against a measured 8.9 (Afanas'ev and Stesmans, 2000), and MgO's barriers on GaN are 2.3 eV for holes and 0.1 for electrons, against a measured 1.2 and 2.8 (Supardan and colleagues, 2019)."], "quench_ps": 14.4, "partly_crystallised": false, "density_g_cm3": 3.056, "optical_permittivity_zz": 3.258, "gap_ev": {"r2scan": 4.029, "hse06": 5.347, "dielectric_dependent_pbe0": 6.708, "dielectric_dependent_pbe0_with_vibrations": 6.557}, "cations": {"Al": {"anions_around": 4.433, "median_bond_angstrom": 1.792}, "Ti": {"anions_around": 5.385, "median_bond_angstrom": 1.916}}, "largest_force_left_ev_angstrom": 0.034, "structure_from_learned_potential": {"lattice_angstrom": [[11.197, 0.0, 0.0], [0.0, 11.197, 0.0], [0.0, 0.0, 11.197]], "sites_fractional": [["O", 0.0466, 0.7197, 0.6693], ["O", 0.3816, 0.0656, 0.9196], ["Ti", 0.6159, 0.2539, 0.1189], ["Al", 0.2528, 0.8346, 0.4315], ["Al", 0.9647, 0.2394, 0.4611], ["O", 0.6637, 0.7431, 0.9201], ["O", 0.8945, 0.048, 0.9529], ["Al", 0.7569, 0.7393, 0.5722], ["Al", 0.8021, 0.5726, 0.2255], ["O", 0.3798, 0.7702, 0.5006], ["Al", 0.7768, 0.0299, 0.0603], ["O", 0.8699, 0.635, 0.4996], ["O", 0.6335, 0.7075, 0.476], ["Al", 0.2484, 0.054, 0.2725], ["Al", 0.0626, 0.2227, 0.9106], ["Al", 0.906, 0.8376, 0.1793], ["Ti", 0.963, 0.7549, 0.4135], ["O", 0.8748, 0.4994, 0.1091], ["Al", 0.9255, 0.9874, 0.5985], ["O", 0.1889, 0.9168, 0.552], ["O", 0.1231, 0.07, 0.9561], ["O", 0.2748, 0.1533, 0.1495], ["Ti", 0.1323, 0.2921, 0.2134], ["Al", 0.4862, 0.236, 0.5617], ["O", 0.2156, 0.277, 0.9213], ["O", 0.3454, 0.8717, 0.7246], ["O", 0.9112, 0.3595, 0.5475], ["Al", 0.6791, 0.1406, 0.3719], ["O", 0.8342, 0.163, 0.386], ["Al", 0.2419, 0.4167, 0.8506], ["O", 0.7702, 0.8679, 0.1022], ["O", 0.5969, 0.2585, 0.4469], ["Ti", 0.9866, 0.9387, 0.8667], ["O", 0.3927, 0.4487, 0.8317], ["O", 0.2798, 0.1054, 0.6835], ["Ti", 0.6551, 0.0129, 0.6067], ["Al", 0.1514, 0.8083, 0.0305], ["O", 0.1456, 0.5194, 0.4978], ["O", 0.6685, 0.644, 0.1737], ["O", 0.1063, 0.6772, 0.0993], ["O", 0.1625, 0.5299, 0.9158], ["O", 0.4868, 0.5464, 0.0503], ["O", 0.7627, 0.6474, 0.7136], ["Al", 0.649, 0.77, 0.0769], ["Ti", 0.4912, 0.655, 0.4394], ["O", 0.4474, 0.6949, 0.262], ["O", 0.6719, 0.8556, 0.6566], ["O", 0.7989, 0.0687, 0.6435], ["O", 0.6503, 0.0093, 0.4514], ["O", 0.8822, 0.8328, 0.8199], ["Ti", 0.9363, 0.3492, 0.7277], ["Al", 0.5301, 0.5526, 0.1985], ["O", 0.7844, 0.3204, 0.7486], ["O", 0.0909, 0.0628, 0.246], ["Ti", 0.0504, 0.5524, 0.0248], ["O", 0.3097, 0.9061, 0.298], ["O", 0.9647, 0.3618, 0.9164], ["O", 0.011, 0.2848, 0.3154], ["O", 0.2884, 0.8535, 0.0716], ["Al", 0.0192, 0.0567, 0.0913], ["Al", 0.9444, 0.055, 0.3246], ["O", 0.9906, 0.5115, 0.7144], ["Al", 0.4001, 0.0233, 0.7539], ["O", 0.0241, 0.2188, 0.7571], ["O", 0.2467, 0.678, 0.6927], ["O", 0.0849, 0.4209, 0.1294], ["O", 0.6071, 0.3925, 0.2148], ["O", 0.5063, 0.0944, 0.6365], ["O", 0.6359, 0.0775, 0.021], ["O", 0.2262, 0.4365, 0.6926], ["O", 0.2741, 0.1041, 0.4211], ["O", 0.5211, 0.3323, 0.6807], ["Al", 0.6074, 0.8309, 0.7967], ["Al", 0.6433, 0.6228, 0.8182], ["Al", 0.5018, 0.4374, 0.9428], ["Ti", 0.9231, 0.6681, 0.7745], ["O", 0.3642, 0.3348, 0.5352], ["O", 0.7774, 0.4715, 0.3464], ["Al", 0.3902, 0.8198, 0.1809], ["Ti", 0.1741, 0.8338, 0.7083], ["O", 0.6856, 0.4549, 0.5534], ["Al", 0.5117, 0.9957, 0.9823], ["O", 0.8772, 0.848, 0.5396], ["Al", 0.3939, 0.7196, 0.6604], ["O", 0.4368, 0.5728, 0.5894], ["O", 0.1192, 0.7529, 0.402], ["O", 0.0381, 0.9712, 0.7107], ["Al", 0.6299, 0.4061, 0.3829], ["Ti", 0.1871, 0.094, 0.5546], ["O", 0.0036, 0.0733, 0.4866], ["Al", 0.3931, 0.4372, 0.6662], ["O", 0.8788, 0.0544, 0.1773], ["O", 0.8972, 0.6955, 0.2586], ["O", 0.118, 0.2551, 0.5267], ["O", 0.1278, 0.8343, 0.8733], ["O", 0.0269, 0.2171, 0.0769], ["O", 0.5211, 0.7053, 0.7568], ["O", 0.242, 0.3544, 0.3152], ["Al", 0.6602, 0.3951, 0.6994], ["O", 0.019, 0.8907, 0.0757], ["O", 0.7746, 0.2638, 0.0715], ["O", 0.5429, 0.9623, 0.8287], ["Al", 0.2664, 0.1402, 0.992], ["Al", 0.1329, 0.5679, 0.6496], ["Al", 0.8294, 0.4839, 0.4957], ["O", 0.9334, 0.6269, 0.923], ["O", 0.933, 0.8966, 0.3245], ["O", 0.5194, 0.8672, 0.0875], ["Ti", 0.2144, 0.3777, 0.4737], ["O", 0.6078, 0.144, 0.2366], ["O", 0.5089, 0.2953, 0.006], ["O", 0.6258, 0.4746, 0.8393], ["O", 0.5138, 0.5113, 0.3609], ["Ti", 0.9099, 0.3451, 0.069]]}, "structure_after_r2scan": {"lattice_angstrom": [[11.338, 0.068, 0.1], [0.068, 11.362, 0.341], [0.1, 0.341, 10.841]], "sites_fractional": [["O", 0.0492, 0.7174, 0.6715], ["O", 0.386, 0.0701, 0.9186], ["Ti", 0.6216, 0.261, 0.122], ["Al", 0.2525, 0.8311, 0.4289], ["Al", 0.9626, 0.244, 0.451], ["O", 0.6538, 0.7445, 0.9216], ["O", 0.9055, 0.0522, 0.9454], ["Al", 0.748, 0.7436, 0.5722], ["Al", 0.8165, 0.5792, 0.2216], ["O", 0.3821, 0.768, 0.4941], ["Al", 0.7823, 0.0399, 0.0501], ["O", 0.8654, 0.6385, 0.5039], ["O", 0.6339, 0.7124, 0.4691], ["Al", 0.244, 0.0512, 0.2738], ["Al", 0.0615, 0.2204, 0.9108], ["Al", 0.8985, 0.8517, 0.1838], ["Ti", 0.9642, 0.7544, 0.4199], ["O", 0.9003, 0.4915, 0.1238], ["Al", 0.9172, 0.9823, 0.6038], ["O", 0.1895, 0.9127, 0.5482], ["O", 0.1315, 0.0681, 0.9576], ["O", 0.2713, 0.1589, 0.1503], ["Ti", 0.1519, 0.2961, 0.211], ["Al", 0.4878, 0.2426, 0.5642], ["O", 0.2129, 0.2753, 0.9139], ["O", 0.3504, 0.8654, 0.7247], ["O", 0.908, 0.3555, 0.5446], ["Al", 0.6816, 0.1467, 0.377], ["O", 0.8352, 0.167, 0.3773], ["Al", 0.2358, 0.4172, 0.8477], ["O", 0.7688, 0.8772, 0.0955], ["O", 0.6054, 0.264, 0.452], ["Ti", 0.9887, 0.9337, 0.8674], ["O", 0.3849, 0.4499, 0.8342], ["O", 0.2659, 0.0932, 0.6881], ["Ti", 0.6479, 0.0133, 0.6229], ["Al", 0.1523, 0.8003, 0.0351], ["O", 0.131, 0.5207, 0.4999], ["O", 0.6795, 0.644, 0.1662], ["O", 0.1088, 0.6617, 0.0888], ["O", 0.1443, 0.5347, 0.877], ["O", 0.4896, 0.5483, 0.0481], ["O", 0.756, 0.6495, 0.7183], ["Al", 0.6519, 0.7801, 0.0779], ["Ti", 0.4961, 0.657, 0.4331], ["O", 0.4589, 0.6995, 0.2557], ["O", 0.6565, 0.8515, 0.656], ["O", 0.7928, 0.0584, 0.6576], ["O", 0.6528, 0.0156, 0.4621], ["O", 0.8868, 0.832, 0.8232], ["Ti", 0.9287, 0.3497, 0.7328], ["Al", 0.5433, 0.5541, 0.1946], ["O", 0.7794, 0.3161, 0.7602], ["O", 0.0901, 0.0448, 0.2491], ["Ti", 0.0492, 0.5465, 0.0134], ["O", 0.3145, 0.9095, 0.2934], ["O", 0.9647, 0.3596, 0.9231], ["O", 0.0095, 0.2883, 0.2946], ["O", 0.2894, 0.8396, 0.069], ["Al", 0.0273, 0.0497, 0.0913], ["Al", 0.9432, 0.0525, 0.327], ["O", 0.9756, 0.5115, 0.7066], ["Al", 0.3934, 0.0196, 0.7514], ["O", 0.0209, 0.2223, 0.7558], ["O", 0.2467, 0.6758, 0.6871], ["O", 0.1185, 0.4141, 0.1043], ["O", 0.6209, 0.3953, 0.2143], ["O", 0.4957, 0.0987, 0.636], ["O", 0.644, 0.0904, 0.0097], ["O", 0.2277, 0.4331, 0.6831], ["O", 0.2626, 0.1043, 0.4199], ["O", 0.5208, 0.3319, 0.6865], ["Al", 0.5808, 0.8237, 0.7972], ["Al", 0.6404, 0.6206, 0.8298], ["Al", 0.4936, 0.4387, 0.9461], ["Ti", 0.9154, 0.6696, 0.7692], ["O", 0.3652, 0.3364, 0.5355], ["O", 0.785, 0.4786, 0.3485], ["Al", 0.3953, 0.8254, 0.1771], ["Ti", 0.1781, 0.828, 0.7068], ["O", 0.6883, 0.4564, 0.5577], ["Al", 0.5222, 0.0106, 0.9768], ["O", 0.8737, 0.8433, 0.5542], ["Al", 0.3939, 0.7124, 0.6582], ["O", 0.4387, 0.5712, 0.5874], ["O", 0.1196, 0.758, 0.398], ["O", 0.0397, 0.9725, 0.7055], ["Al", 0.6419, 0.412, 0.3888], ["Ti", 0.1741, 0.0895, 0.5577], ["O", 0.9969, 0.0742, 0.4869], ["Al", 0.3945, 0.4348, 0.664], ["O", 0.8822, 0.043, 0.1741], ["O", 0.9, 0.704, 0.2563], ["O", 0.1124, 0.2542, 0.5212], ["O", 0.1302, 0.8324, 0.874], ["O", 0.0324, 0.209, 0.0791], ["O", 0.5126, 0.6935, 0.7635], ["O", 0.2379, 0.3642, 0.3219], ["Al", 0.6572, 0.3932, 0.7081], ["O", 0.0217, 0.8853, 0.0777], ["O", 0.7847, 0.2599, 0.0805], ["O", 0.5432, 0.9645, 0.8229], ["Al", 0.2674, 0.141, 0.9876], ["Al", 0.1273, 0.5678, 0.6582], ["Al", 0.8329, 0.4881, 0.5022], ["O", 0.921, 0.62, 0.9228], ["O", 0.921, 0.8966, 0.3367], ["O", 0.5237, 0.8799, 0.0857], ["Ti", 0.2078, 0.3831, 0.4877], ["O", 0.6063, 0.1467, 0.2402], ["O", 0.5048, 0.2975, 0.0157], ["O", 0.6211, 0.4722, 0.8445], ["O", 0.5254, 0.5141, 0.3606], ["Ti", 0.9195, 0.3341, 0.0886]]}, "run_times": ["r²SCAN and HSE06 on the channel's crystal in our DFT code (8 atoms): 8 s on 16 vCPUs (Intel Xeon).", "melt, quench and vibrations of the glass with PET-MAD, 6 runs (114 atoms): 2,612 to 3,048 s each on 4 vCPUs (AMD EPYC).", "r²SCAN relaxation of the glass in our DFT code, 6 runs (114 atoms): 104 to 600 s each on 16 vCPUs (AMD EPYC, Intel Xeon).", "levels of the glass in our DFT code, once with HSE06 and twice with dielectric-dependent PBE0, 6 runs (114 atoms): 201 to 953 s each on 16 vCPUs (AMD EPYC).", "melt and quench of the insulator on the channel with PET-MAD, 10 runs (286 atoms): 925 to 2,164 s each on 16 vCPUs (AMD EPYC, Intel Xeon).", "r²SCAN relaxation of the stack in our DFT code, 10 runs (382 atoms): 219 to 510 s each on 16 vCPUs (Intel Xeon)."]}